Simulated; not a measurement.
{"formula": "Sn", "space_group": "I4_1/amd", "property": "surface energy and work function", "of": {"face": "(1 0 0)", "termination": "half a plane of Sn, with Sn at 2.94 Å beneath it as cut"}, "method": {"name": "r²SCAN on a slab", "program": "dft"}, "notes": ["The cut leaves half of one plane on each side, and a face that ends in a whole plane can have very different values. The measurements needn't be of this ending.", "The cut breaks 16.0 Sn–Sn (3.05 Å) bonds per nm², for the two new faces together.", "The slab is bare and stoichiometric. A learned potential (PET-OMat) chose its cut and starting positions, from which r²SCAN relaxed it.", "The values leave out spin–orbit coupling.", "The remaining notes are on the crystal's structure and ground state.", "A real form can lie above another if it is made at high pressure or temperature. DFT can also misrank two forms, as r²SCAN puts rutile above anatase, and hcp Co above bcc.", "r²SCAN puts grey tin, the reference for Sn, about 0.1 eV per atom too far below white tin, the metal (against the real difference in Mehl et al., arXiv:2010.07168). So a metal's formation energy can be about 0.1 eV too high for each Sn atom, as our fit to measured intermetallics also finds, with a wide scatter. That changes its energy above the hull only where elemental Sn is a competing phase."], "caution": "Some of these results are doubtful; see the notes after them.", "structure": {"origin_choice": 2, "cell": {"a": 5.881, "c": 3.19}, "sites": [["Sn", "4a", 0, 0.75, 0.125]], "relaxed_in": "r²SCAN", "starting_structure": "a measured one from the Crystallography Open Database", "slab": {"atoms": 20, "thickness_A": 14.7, "surface_cell": {"a": 3.19, "b": 11.76, "gamma": 90.0}}}, "values": {"surface_energy_J_per_m2": null, "work_function_eV": null}, "measured": ["The measured work function is 4.31 eV, at room temperature, by photoemission, on a polycrystalline film (Nazarzahdemoafi et al., arXiv:1510.08391, 2015).", "A measured value depends on the face, and on how clean and flat the surface was."], "ground_state": {"method": "r²SCAN", "program": "dft", "energy_above_hull_meV_per_atom": 126, "magnetic_order": "none"}, "notes_on_the_results": {"notes": ["More than 3.5 Å below the face, neighbouring atoms move 1.8 Å against each other as the slab relaxes, so it may no longer be a piece of this crystal. So its figures are unreliable, and none is given as a value.", "The remaining notes are on the crystal's structure and ground state.", "Another structure of this formula, a measured one (COD 9008568) in space group Fd-3m, lies 126 meV per atom below the crystal."], "on_the_method": {"known_error": "None applies, since it gives no value."}}, "run_times": {"this_property": ["The learned potential PET-OMat, first guess at the structure, which DFT may not use (2 atoms): 9 s on 4 vCPUs (AMD EPYC).", "The learned potential PET-OMat, screening and relaxations of candidate slabs, 3 runs (at most 112 atoms): from 33 s (1 face) to 3.4 min (12 faces) on 16 vCPUs (AMD EPYC), summing to 4.5 min.", "r²SCAN relaxation in a fixed cell, 5 runs (cell with vacuum): from 40 s (10 atoms, 84 k-points, 4 steps) to 20 min (20 atoms, 48 k-points, 24 steps) on 16 vCPUs (Intel Xeon), summing to 25 min.", "r²SCAN single point, 4 runs (cell with vacuum): from 17 s (8 atoms, 221 k-points) to 46 s (20 atoms, 85 k-points) on 16 vCPUs, summing to 1.7 min.", "r²SCAN single point, 6 runs: from 23 s (4 atoms, 1,904 k-points) to 54 s (10 atoms, 170 k-points, cell with vacuum) on 4 vCPUs, summing to 4.5 min.", "Together these used 8.5 vCPU-hours.", "These runs were for 5 cuts of its faces together."]}}